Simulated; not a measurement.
{"formula": "Pb7SnTe8", "space_group": "Fm-3m", "property": "electric field gradients and quadrupole couplings", "method": {"name": "r²SCAN+rVV10", "program": "dft", "known_error": "In our tests on 74 crystals, 83 quadrupole couplings of various elements lay typically 10% from the measured ones, and within 25% four times in five, though small ones can be far off."}, "notes": ["The gradients are for atoms at rest. Vzz is the tensor's principal value of largest size. A site's number counts its element's sites in the structure's order.", "Spin–orbit coupling is left out, which can move the gradients at and beside Pb, Sn and Te. In our tests it moved some heavy elements' by next to nothing, and Bi's in Bi₂Se₃ by over half.", "The remaining notes are on the crystal's structure and ground state.", "Without spin–orbit coupling, the gap in r²SCAN+rVV10 of a compound of Pb, Bi or Po can be far wider than the real one, as it is in PbTe and Bi₂Te₃.", "With spin–orbit coupling a gap in r²SCAN+rVV10 is usually too narrow, so it needn't be nearer the real one than the gap without."], "structure": {"cell": {"a": 12.943}, "sites": [["Pb", "4a", 0, 0, 0], ["Pb", "24d", 0, 0.25, 0.25], ["Sn", "4b", 0.5, 0.5, 0.5], ["Te", "8c", 0.25, 0.25, 0.25], ["Te", "24e", 0.2527, 0, 0]], "relaxed_in": "r²SCAN+rVV10", "starting_structure": "an ordered model of a disordered alloy, made by putting other elements into a structure from the Materials Project or the Crystallography Open Database and relaxing it with the learned potential PET-OMat"}, "values": {"sites": {"Pb1": {"Vzz_1e21_V_per_m2": 0.0}, "Pb2": {"Vzz_1e21_V_per_m2": -0.51, "asymmetry": 0.55, "Vzz_axis": "along ⟨110⟩"}, "Sn": {"Vzz_1e21_V_per_m2": 0.0}, "Te1": {"Vzz_1e21_V_per_m2": 0.0}, "Te2": {"Vzz_1e21_V_per_m2": 2.94, "asymmetry": 0.0}}}, "ground_state": {"method": "r²SCAN+rVV10", "program": "dft", "energy_above_hull_meV_per_atom": 2, "magnetic_order": "none"}, "notes_on_the_results": {"notes": ["By Löwdin's projections, Pb2's p orbital along the axis of Vzz holds 0.60 electrons, and the two across it 0.60 each on average. These counts move charge from anions to cations, so they compare only between sites with like neighbours, and to about 0.03 electron. In our tests an imbalance of under 0.2 electron followed the gradient poorly.", "We haven't compared a gradient at Pb2 with measurement, so the known error doesn't cover it."]}, "run_times": {"this_property": ["r²SCAN+rVV10 single point with electric field gradients (16 atoms, 4×4×4 k-mesh): 12 s on 4 vCPUs (AMD EPYC).", "r²SCAN+rVV10 single point (16 atoms, 4×4×4 k-mesh): 35 s on 4 vCPUs (Intel Xeon).", "Together these used 3.1 vCPU-minutes."]}}